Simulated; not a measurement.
{"formula": "Ba2PtAg3In4", "space_group": "P-4m2", "property": "Bader charges", "method": {"name": "r²SCAN, with Bader's analysis of the density", "program": "our DFT code", "known_error": "In our tests on over 100 crystals, our DFT code's and VASP's mean charges of an element differed by 0.01 e in the median, and by about 0.3 e at most, in perchlorates, where our DFT code's match a calculation with all the electrons."}, "notes": ["Sites are numbered by element in the order of the structure's list, and are given only where an element's atoms differ by 0.05 e or more.", "A Bader charge is not an oxidation state: in a salt it's usually smaller, and in an alloy it also counts how the atoms share the space.", "Our own script averages the atoms' charges, and gives any maximum of the density on a bond between two like atoms of a non-metal or metalloid to those atoms.", "Electrons between the atoms, as in an electride, count as an atom's unless the density has a maximum there.", "The values leave out spin–orbit coupling."], "structure": {"cell": {"a": 4.84, "c": 11.299}, "sites": [["Ba", "2g", 0, 0.5, 0.2385], ["Pt", "1a", 0, 0, 0], ["Ag", "1b", 0.5, 0.5, 0], ["Ag", "2g", 0, 0.5, 0.6375], ["In", "1c", 0.5, 0.5, 0.5], ["In", "1d", 0, 0, 0.5], ["In", "2g", 0, 0.5, 0.8881]], "relaxed_in": "r²SCAN", "starting_structure": "a calculated one from the Alexandria database"}, "values": {"mean_charges_e": {"Ba": 1.31, "Pt": -1.17, "Ag": -0.63, "In": 0.11}, "charges_of_unlike_sites_e": {"Ag1": -0.47, "Ag2": -0.7, "In1": 0.0, "In2": -0.02, "In3": 0.22}, "mean_basin_volumes_Å3": {"Ba": 28.1, "Pt": 28.5, "Ag": 26.2, "In": 25.4}}, "ground_state": {"method": "r²SCAN", "program": "our DFT code", "energy_above_hull_meV_per_atom": 56, "magnetic_order": "none"}, "run_times": {"this_property": ["Our DFT code, r²SCAN single point with Bader charges (10 atoms, 300 k-points): 39 s on 4 vCPUs (AMD EPYC)."]}}